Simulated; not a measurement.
{"formula": "VSe2", "space_group": "P-3m1", "property": "the elastic constants, and the bulk, shear and Young's moduli", "method": {"name": "small strains, starting from the crystal as relaxed in LAK", "program": "VASP 6.6.1", "run_in": "LAK", "as_run": ["VASP strained the relaxed crystal, in LAK."], "in_general": "The cell is strained slightly along each independent direction, its atoms are relaxed, and the elastic constants are read from the stresses, in the ground state's own method and magnetic order. The moduli are Hill's means for a dense polycrystal at 0 K. They say how a perfect crystal gives at first, and nothing of when it yields or breaks. Our DFT code, VASP or ABINIT gives the forces and stresses, and our own scripts fit the constants to them. Outside our DFT code they also relax the atoms, and they correct VASP's stress for its cutoff.", "caveats": ["The ground state's runs didn't search the filling of the open d or f shell, so a state of lower energy, perhaps with a gap, may have been missed."]}, "notes": ["VASP strained the relaxed crystal, in LAK."], "caution": "Some of these results are doubtful; see the notes after them.", "structure": {"cell": {"a": 3.485, "c": 6.471}, "sites": [["V", "1a", 0, 0, 0], ["Se", "2d", "1/3", "2/3", 0.237]], "relaxed_in": "LAK", "starting_structure": "a calculated one from the Materials Project"}, "values": {"bulk_modulus_in_GPa": null, "shear_modulus_in_GPa": null, "Young's_modulus_in_GPa": null}, "notes_on_the_results": {"notes": ["Stiffness: no reliable result. The different strains' stresses disagree too much to give reliable elastic constants.", "A linear fit to the stresses all the same gives, in GPa, C₁₁ = 23.0, C₁₂ = 99.9, C₁₃ = 10.8, C₃₃ = 34.5, C₄₄ = 3.9, C₁₄ = 34.9 (atoms relaxed under strains of about 2%, x along a and y in the plane of a and b). By those the crystal would be mechanically unstable. These numbers may be far off, and don't count as results."]}, "run_times": {"this_calculation": ["The learned potential PET-OMat, finite-difference Hessian to precondition DFT's relaxation, 5 runs (3 atoms): 8 to 9 s each on 4 vCPUs (Intel Xeon), summing to 44 s.", "VASP, LAK relaxation in a fixed cell for the elastic constants, 4 runs (3 atoms, 5,292 k-points, spin-polarised, 3 steps): 69 min to 4.0 h each on 32 vCPUs (AMD EPYC), summing to 10 h.", "VASP, LAK relaxation in a fixed cell for the elastic constants (3 atoms, 5,292 k-points, spin-polarised, 2 steps): 45 min on 16 vCPUs (AMD EPYC).", "Together these used 344 vCPU-hours."]}}